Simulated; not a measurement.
{"formula": "Mg2Zn4Ga3", "space_group": "P-1", "property": "relaxed structure and formation energy", "method": {"name": "r²SCAN", "program": "dft", "known_error": "On alloys and other crystals with few anions or none in our tests, it missed measured formation enthalpies by 0.05 eV per atom and volumes by 1.5% on average. Its competing phases and elements may have used any of our builds. Put on one zero, their energies agreed within 0.13 meV per atom in nine of ten, but about one magnetic run in fifty ended in another state."}, "notes": ["The hull is built from a list of measured and predicted phases of these elements, in the same method. Most of those were relaxed by a learned potential and then loosely by DFT, which in a few left the potential's cell as it was.", "The states at the Fermi level are averaged over about 0.1 eV.", "A label such as Zn1 counts that element's sites, in the structure's order.", "The crystal's structure is within 0.1 Å of space group C2/m.", "The formation energy is relative to hcp Mg, hcp Zn and α-Ga.", "Our list of phases has no other structure of this formula, so none was compared."], "structure": {"cell": {"a": 4.112, "b": 5.233, "c": 8.124, "alpha": 71.97, "beta": 75.51, "gamma": 66.99}, "sites": [["Mg", "2i", 0.4995, 0.2657, 0.7351], ["Zn", "2i", 0.215, 0.8556, 0.7133], ["Zn", "2i", 0.2655, 0.3794, 0.0896], ["Ga", "1a", 0, 0, 0], ["Ga", "2i", 0.1427, 0.278, 0.4393]], "relaxed_in": "r²SCAN", "before_relaxation": {"source": "a calculated one from the Alexandria database", "space_group": "P-1", "cell": {"a": 4.085, "b": 5.305, "c": 8.327, "alpha": 73.64, "beta": 76.7, "gamma": 68.14}, "sites": [["Mg", "2i", 0.4926, 0.2773, 0.7368], ["Zn", "2i", 0.2082, 0.8643, 0.7147], ["Zn", "2i", 0.2638, 0.3813, 0.092], ["Ga", "1a", 0, 0, 0], ["Ga", "2i", 0.1495, 0.2709, 0.4451]]}}, "values": {"formation_energy_eV_per_atom": -0.053, "energy_above_hull_meV_per_atom": 59, "cohesive_energy_eV_per_atom": 2.03, "band_gap_eV": 0.0, "states_at_fermi_level_per_eV_per_atom": 0.27, "unenhanced_sommerfeld_coefficient_mJ_per_K2_per_mol_of_atoms": 0.63, "density_g_per_cm3": 5.7, "volume_Å3_per_atom": 16.82, "magnetic_order": "none", "dimensions_of_bonding": 3, "is_polar": false, "nearest_neighbours_Å": {"Zn–Ga": 2.51, "Zn–Zn": 2.6, "Mg–Zn": 2.81}, "neighbours": {"Mg": "7 Zn at 2.81 to 3.19 Å and 7 Ga at 2.99 to 3.23 Å", "Zn1": "4 Ga (1 at 2.51, 2 at 2.54 and 1 at 2.59 Å), 2 Zn at 2.66 Å and 3 Mg (1 at 2.81, 1 at 2.88 and 1 at 2.89 Å)", "Zn2": "4 Zn (1 at 2.60, 1 at 2.61 and 2 at 2.66 Å), 4 Ga at 2.68 to 2.95 Å and 4 Mg at 2.97 to 3.19 Å", "Ga1": "8 Zn (2 at 2.51 and 6 at 2.90 to 2.95 Å, the nearest two 180° apart) and 4 Mg at 2.99 Å [distorted cuboctahedron]", "Ga2": "4 Zn (2 at 2.54, 1 at 2.59 and 1 at 2.68 Å), 1 Ga at 2.54 Å and 5 Mg at 3.08 to 3.23 Å"}, "shortest_distances_of_other_pairs_Å": {"Mg–Mg": 3.85}, "lowest_mixture_of_other_formulas": [{"formula": "Mg2Zn11", "space_group": "Pm-3", "share_of_atoms": 0.495, "formation_energy_eV_per_atom": -0.084, "structure_is_from": "the Materials Project"}, {"formula": "Mg2Ga5", "space_group": "I4/mmm", "share_of_atoms": 0.467, "formation_energy_eV_per_atom": -0.137, "structure_is_from": "the Materials Project"}, {"formula": "MgZn2", "space_group": "P6_3/mmc", "share_of_atoms": 0.038, "formation_energy_eV_per_atom": -0.165, "structure_is_from": "the Materials Project"}], "energy_above_that_mixture_meV_per_atom": 59}, "notes_on_the_results": {"notes": ["DFT reaches this structure both by itself and after a learned potential has taken the relaxation's first steps. No distortion of lower symmetry was looked for, except any that an order of spins or orbitals brings, so the crystal may be unstable against one.", "No lower state came from starting with parallel spins."]}, "run_times": {"relaxation_and_ground_state": ["The learned potential PET-MAD, first guess at the structure, which DFT may not use (9 atoms): 12 s on 4 vCPUs (AMD EPYC).", "r²SCAN single point, 2 runs (9 atoms, 80 k-points, spin-polarised): 22 to 23 s each on 4 vCPUs (AMD EPYC).", "r²SCAN single point, 3 runs (9 atoms, 252 k-points, light settings): from 7 s to 10 s (spin-polarised) on 16 vCPUs (AMD EPYC), summing to 27 s.", "r²SCAN relaxation, 3 runs (9 atoms): from 10 s (100 k-points, 6 steps) to 39 s (700 k-points, 7 steps) on 16 vCPUs (AMD EPYC), summing to 80 s.", "r²SCAN single point with band energies (9 atoms, 320 k-points, bands at 777 k-points): 21 s on 16 vCPUs (AMD EPYC).", "Together these used 38 vCPU-minutes."]}}